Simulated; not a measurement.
{"formula": "CuAu3", "space_group": "Pm-3m", "property": "phonon-limited electrical resistivity", "method": {"name": "Harmonic phonons and their coupling to the electrons by linear response in PBEsol, with spin–orbit coupling, and then the Boltzmann equation, whose result our own script scales to the converged plasma energy", "program": "dft", "known_error": "In our tests on 16 heavy metals it gave 0.6 to 1.3 times the measured resistivities, and typically 0.85 times."}, "notes": ["The mesh of phonons stands for a supercell 12 Å wide. The electrons' smearing of 0.4 eV, with which the phonons were calculated, can hide a weak charge-density wave. For the sums over the Fermi surface, the phonons and their coupling were interpolated onto a much denser mesh.", "The wire is a square one along an edge of the cubic cell, whose walls scatter every electron diffusely. Wires in other directions may differ: in our two tests on cubic metals, they gave up to 7% more in NiAl, and about twice as much in ReO₃.", "In our tests on 19 superconductors, which were without spin–orbit coupling, λ in PBEsol missed the value inferred from experiment by a factor of 1.4 on average.", "It's in PBEsol since we don't run r²SCAN's linear response with spin–orbit coupling.", "The remaining notes are on the crystal's structure and ground state.", "A real form can lie above another if it is made at high pressure or temperature. DFT can also misrank two forms, as r²SCAN puts rutile above anatase, and hcp Co above bcc."], "caution": "Some of these results are doubtful; see the notes after them.", "values": {"resistivity_300K_microohm_cm": 6.0, "resistivity_rise_300K_percent_per_K": 0.34, "resistivity_77K_microohm_cm": 1.3, "resistivity_of_8nm_wire_along_best_of_three_axes_300K_microohm_cm": 22, "current_weighted_mean_free_path_300K_nm": 23, "drude_lifetime_300K_fs": 20, "electronic_thermal_conductivity_by_wiedemann_franz_300K_W_per_m_K": 120, "plasma_energy_eV": 6.4, "root_mean_square_fermi_speed_1e6_m_per_s": 0.88, "states_of_both_spins_at_fermi_level_per_eV_per_atom": 0.32, "electron_phonon_coupling_lambda": 0.21, "transport_electron_phonon_coupling": 0.22, "phonon_energy_below_which_half_of_the_transport_coupling_lies_meV": 10, "phonon_energy_below_which_half_of_the_resistivity_at_77K_lies_meV": 8.9}, "measured": ["Measured: resistivity 3.7 μΩ cm (298 K, ordered, phonon part only).", "Measured: resistivity 3.7 μΩ cm (ordered L1_2, 298 K, phonon part only, residual resistivity subtracted)."], "structure": {"cell": {"a": 4.01}, "sites": [["Cu", "1a", 0, 0, 0], ["Au", "3c", 0, 0.5, 0.5]], "relaxed_in": "r²SCAN", "starting_structure": "a measured one from the Crystallography Open Database"}, "ground_state": {"method": "r²SCAN", "program": "dft", "energy_above_hull_meV_per_atom": 13, "magnetic_order": "none"}, "notes_on_the_results": {"notes": ["The values aren't for the structure given, but for the one to which it relaxes again in PBEsol without spin–orbit coupling, where its volume is 2.7% smaller.", "The density of states is averaged over much less than 0.1 eV, and a mean over that range differs from it.", "In μΩ cm, the resistivity is 1207 times the transport coupling, λ_tr, over the square of the plasma energy in eV, times 0.99 for how fully 300 K excites the phonons, and times 0.92 for the rest: the current favours the states that scatter least, and the bands change within kT of the Fermi level. The rise with temperature and the value at 77 K are by Ziman's formula, which at 77 K lay 10 to 80% above the full Boltzmann equation in our tests.", "The mean free path isn't scaled to the converged plasma energy, and its convergence with the mesh for the Fermi surface wasn't checked. With an eighth of the points on the mesh for the Fermi surface, the resistivity comes out 6% lower, and the wire's differs by 1%. That is usually mostly the coarser mesh's own error, and no error bar. The full mesh's density of states is within 3% of the converged one. The phonons' own mesh wasn't refined. The phonons were calculated directly at none of the wavevectors that would double the primitive cell, so an instability there could be missed.", "The remaining notes are on the crystal's structure and ground state.", "Another structure of this formula, one from Alexandria in space group P4/mmm, lies 10 meV per atom below the crystal."]}, "run_times": {"this_property": ["PBEsol single point (4 atoms, 128 k-points): 4 s on 4 vCPUs (AMD EPYC).", "PBEsol relaxation, 2 runs (4 atoms, 5 steps): 7 s (9×9×9 k-mesh) and 15 s (3,456 k-points) on 4 vCPUs (AMD EPYC).", "PBEsol+SOC DFPT electron–phonon coupling with its ground state, Boltzmann resistivity and Eliashberg equations (4 atoms, 9×9×9 k-mesh, 3×3×3 q-mesh, 24×24×24 fine k- and q-mesh): 4.9 min on 60 vCPUs (Intel Xeon).", "Together these used 5.0 vCPU-hours."]}}